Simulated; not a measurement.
{"formula": "NaV2Cl8", "space_group": "C2/m", "property": "magnetic ground state among collinear orders", "method": {"name": "r²SCAN+U+rVV10 (U = 1 eV on V)", "program": "our DFT code", "known_error": "On oxides and halides with a U in our tests, it told rightly whether a magnet has a net moment or is an antiferromagnet in 158 of 184, missed measured ordered moments by 0.3 μB on average, and gave an order to 10 of 11 that really have none. Its competing phases and elements may have used any of our builds. Put on one zero, their energies agreed within 0.13 meV per atom in nine of ten, but about one magnetic run in fifty ended in another state."}, "notes": ["The moments are spins alone, and a site's is that within a sphere whose radius is about 0.4 of its atom's shortest bond.", "A label such as Cl2 counts that element's sites, in the structure's order.", "The polarisation is averaged over about 0.1 eV."], "caution": "Some of these results are doubtful; see the notes after them.", "structure": {"cell": {"a": 13.383, "b": 7.366, "c": 6.288, "beta": 95.58}, "sites": [["Na", "2a", 0, 0, 0], ["V", "4i", 0.1789, 0, 0.631], ["Cl", "4i", 0.1716, 0, 0.2815], ["Cl", "4i", 0.3317, 0, 0.7767], ["Cl", "8j", 0.0968, 0.2364, 0.7373]], "relaxed_in": "r²SCAN+U+rVV10 (U = 1 eV on V)", "starting_structure": "a calculated one from the Alexandria database"}, "values": {"magnetic_order": "ferromagnetic", "kind_of_order_is_decided_in_this_method": true, "net_moment_μB_per_formula_unit": 3.0, "magnetisation_T": 0.11, "site_moments_μB": {"V": 1.33, "Cl2": -0.04}, "spin_polarisation_at_fermi_level_percent": 100, "whole_band_gap_of_the_insulating_spin_eV": 4.2, "list_of_orders": [{"order": "parallel spins", "energy_meV_per_magnetic_atom": 0}, {"order": "spins opposed in none of the V–V pairs at 4.53 Å, none at 4.91 Å, all at 6.08 Å and all at 6.29 Å", "energy_meV_per_magnetic_atom": 5.5}, {"order": "spins opposed in none of the V–V pairs at 4.53 Å, all at 4.91 Å, none at 6.08 Å and none at 6.29 Å", "energy_meV_per_magnetic_atom": 6.4}, {"order": "spins opposed in 1/4 of the V–V pairs at 4.53 Å, half at 4.91 Å, 1/4 at 6.08 Å and none at 6.29 Å", "energy_meV_per_magnetic_atom": 8.7}, {"order": "spins opposed in all of the V–V pairs at 4.53 Å, none at 4.91 Å, none at 6.08 Å and all at 6.29 Å", "energy_meV_per_magnetic_atom": 19.2}]}, "ground_state": {"method": "r²SCAN+U+rVV10", "program": "our DFT code", "energy_above_hull_meV_per_atom": 99}, "repeats": [{"of": "relaxation and ground state", "report": ["VASP relaxed NaV₂Cl₈ again in r²SCAN+U+rVV10, from our DFT code's structure and magnetic order, with VASP's own PAW files. Our DFT code's values are in brackets.", "It has space group C2/m, with a = 13.352 Å (13.383 Å), b = 7.367 Å (7.366 Å), c = 6.282 Å (6.288 Å), β = 95.53° (95.58°), and no atom shifted by more than 0.005 Å within the cell.", "Formation energy: −1.397 eV per atom (−1.388).", "Volume: 27.96 Å³ per atom (28.04).", "Gap: 0.00 eV (0.00).", "Net moment: 3.00 μB per formula unit (3.00).", "Largest site moment: 1.32 μB (1.33).", "VASP's U acts within its atomic spheres, on other orbitals than our DFT code's, so the codes differ more than they would without a U. VASP's fitted energies for V and Cl were matched to our DFT code's results, so the formation energies agree partly by construction.", "The repeat ended in the magnetic order that it was started in.", "VASP can't search for the lowest filling of the d orbitals, so it was started from the one that our DFT code found, and kept that. Started from free atoms instead, it finds the same filling."], "run_times": {"this_calculation": ["The learned potential PET-OMat, finite-difference Hessian to precondition DFT's relaxation (11 atoms): 10 s on 4 vCPUs (AMD EPYC).", "VASP, r²SCAN+U+rVV10 relaxation (11 atoms, 384 k-points, spin-polarised, 3 steps): 39 min on 32 vCPUs (AMD EPYC).", "VASP, r²SCAN+U+rVV10 single point (11 atoms, 384 k-points, spin-polarised): 33 min on 16 vCPUs (AMD EPYC).", "VASP, r²SCAN+U+rVV10 single point with band energies (11 atoms, 384 k-points, bands at 126 k-points, spin-polarised): 22 min on 32 vCPUs (AMD EPYC).", "Together these used 41 vCPU-hours."]}}], "notes_on_the_results": {"notes": ["By their coarse meshes of k-points, the list's energies can be several meV off.", "The crystal's relaxation moved far from the starting structure.", "This is the lowest state found from 19 collinear starts. The list's distances and energies, per V, are from rougher runs with fewer k-points, on the structure relaxed from parallel spins. With the two compared states relaxed and with the full k-points, the best other state lies 5.2 meV per V higher. The list leaves out further states, from +10.9 up.", "The electrons with a U may settle in several states, and this is the lowest that a search found in this cell.", "The ground state's Fermi level lies about 0.2 eV below a gap of about 1.4 eV, with 1 hole between them for every 11 atoms. It is a half-metal, with its gap in the minority spin.", "The crystal comes out as a metal with its U, which suits insulators: a U favours moments, and an order of charges or orbitals that would open a gap can be missed."]}}